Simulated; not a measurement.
{"series": "AlN with n Mg on cation sites and n Ti on cation sites, in a cell of 48 formula units, as a film at -2% strain", "what_changes": "the number n", "about": "These values are gathered from the members' own records, and the series may have further members that aren't given here. A pair of members is compared in the methods that have both. The methods disagree on it if two put it in opposite orders, each by more than any stated margin, and it's otherwise too close to tell if one is within that margin. Signs are counted likewise. A percentage is null where the mean size is within the margin. Agreement between methods doesn't show that they're right.", "quantities": [{"quantity": "the wurtzite phase's gap, in eV", "methods_and_checks": ["DFT, from structures that the learned potential PET-MAD proposed. Each semilocal functional has its own relaxations, and any other method is a single point on those of r²SCAN+rVV10. A film is a bulk cell, strained from its own composition's stress-free wurtzite phase. The gap counts a defect's level. The nearest checks against measurements follow. The HSE06 gap, against AlScN, AlBN, AlYN and ZnMgO films: 12% off on 13 values (mark 10%); the changes are 39% off; 7 of 8 go the right way. This missed our marks."], "members": [{"member": "n = 0 (Al48N48)", "r²SCAN+rVV10": 5.27, "r²SCAN": 5.27, "PBEsol": 4.45, "LDA": 4.77, "HSE06": 6.02, "G₀W₀@r²SCAN": 6.83}, {"member": "n = 4 (Al40Mg4Ti4N48)", "r²SCAN+rVV10": 2.35, "r²SCAN": 2.35, "PBEsol": 2.05, "LDA": 2.04, "HSE06": 3.28}, {"member": "n = 8 (Al32Mg8Ti8N48)", "r²SCAN+rVV10": 1.75, "r²SCAN": 1.75, "PBEsol": 1.49, "LDA": 1.47, "HSE06": 2.66}], "agreement": {"margin": 0.03, "all methods": {"on_each_member's_sign": {"agree": 3, "disagree": 0}, "on_each_pair's_order": {"agree": 3, "disagree": 0}}, "r²SCAN against r²SCAN+rVV10": {"on_each_member's_sign": {"agree": 3, "disagree": 0}, "on_each_pair's_order": {"agree": 3, "disagree": 0}, "mean_difference": 0.0, "mean_absolute_difference_as_percent_of_the_mean_size": 0.0, "mean_absolute_difference_in_changes_between_members_as_percent_of_their_mean_size": 0.0}, "PBEsol against r²SCAN+rVV10": {"on_each_member's_sign": {"agree": 3, "disagree": 0}, "on_each_pair's_order": {"agree": 3, "disagree": 0}, "mean_difference": -0.46, "mean_absolute_difference_as_percent_of_the_mean_size": 14.7, "mean_absolute_difference_in_changes_between_members_as_percent_of_their_mean_size": 15.9}, "LDA against r²SCAN+rVV10": {"on_each_member's_sign": {"agree": 3, "disagree": 0}, "on_each_pair's_order": {"agree": 3, "disagree": 0}, "mean_difference": -0.363, "mean_absolute_difference_as_percent_of_the_mean_size": 11.6, "mean_absolute_difference_in_changes_between_members_as_percent_of_their_mean_size": 6.2}, "HSE06 against r²SCAN+rVV10": {"on_each_member's_sign": {"agree": 3, "disagree": 0}, "on_each_pair's_order": {"agree": 3, "disagree": 0}, "mean_difference": 0.863, "mean_absolute_difference_as_percent_of_the_mean_size": 27.6, "mean_absolute_difference_in_changes_between_members_as_percent_of_their_mean_size": 5.1}}}, {"quantity": "the barrier to uniform reversal by the layered hexagonal structure, in meV per formula unit", "methods_and_checks": ["DFT, from structures that the learned potential PET-MAD proposed. Each semilocal functional has its own relaxations, and any other method is a single point on those of r²SCAN+rVV10. A film is a bulk cell, strained from its own composition's stress-free wurtzite phase. A barrier is its top over the starting state, so it leaves out the larger climb from any lower structure on the way. Barriers have no measured values. The nearest checks against measurements follow, for r²SCAN+rVV10. The steepest slope of a uniform reversal's energy against its polarisation, in stress-free cells, against alloy films' coercive fields: 4.0 times as large on 9 values (mark 50%). This missed our marks. In clamped AlScN it's 6 times. Films switch by nuclei and moving walls. That slope's relative changes, against those of coercive fields: the changes are 39% off; 12 of 14 go the right way. This met our marks."], "members": [{"member": "n = 0 (Al48N48)", "r²SCAN+rVV10": 609.6, "r²SCAN": 611.4, "PBEsol": 567.5, "LDA": 583.8, "HSE06": 603.5, "RPA@r²SCAN": 605.1}, {"member": "n = 4 (Al40Mg4Ti4N48)", "r²SCAN+rVV10": 477.8, "r²SCAN": 481.3, "PBEsol": 438.1, "LDA": 446.1, "HSE06": 472.5}, {"member": "n = 8 (Al32Mg8Ti8N48)", "r²SCAN+rVV10": 409.6, "r²SCAN": 415.7, "PBEsol": 372.3, "LDA": 372.8, "HSE06": 407.0}], "agreement": {"margin": 2.0, "all methods": {"on_each_member's_sign": {"agree": 3, "disagree": 0}, "on_each_pair's_order": {"agree": 3, "disagree": 0}}, "r²SCAN against r²SCAN+rVV10": {"on_each_member's_sign": {"agree": 3, "disagree": 0}, "on_each_pair's_order": {"agree": 3, "disagree": 0}, "mean_difference": 3.8, "mean_absolute_difference_as_percent_of_the_mean_size": 0.8, "mean_absolute_difference_in_changes_between_members_as_percent_of_their_mean_size": 2.2}, "PBEsol against r²SCAN+rVV10": {"on_each_member's_sign": {"agree": 3, "disagree": 0}, "on_each_pair's_order": {"agree": 3, "disagree": 0}, "mean_difference": -39.7, "mean_absolute_difference_as_percent_of_the_mean_size": 8.0, "mean_absolute_difference_in_changes_between_members_as_percent_of_their_mean_size": 2.4}, "LDA against r²SCAN+rVV10": {"on_each_member's_sign": {"agree": 3, "disagree": 0}, "on_each_pair's_order": {"agree": 3, "disagree": 0}, "mean_difference": -31.4, "mean_absolute_difference_as_percent_of_the_mean_size": 6.3, "mean_absolute_difference_in_changes_between_members_as_percent_of_their_mean_size": 5.5}, "HSE06 against r²SCAN+rVV10": {"on_each_member's_sign": {"agree": 3, "disagree": 0}, "on_each_pair's_order": {"agree": 3, "disagree": 0}, "mean_difference": -4.67, "mean_absolute_difference_as_percent_of_the_mean_size": 0.9, "mean_absolute_difference_in_changes_between_members_as_percent_of_their_mean_size": 1.8}}}, {"quantity": "the barrier on the lowest free path found, in meV per formula unit", "methods_and_checks": ["DFT, from structures that the learned potential PET-MAD proposed. Each semilocal functional has its own relaxations, and any other method is a single point on those of r²SCAN+rVV10. A film is a bulk cell, strained from its own composition's stress-free wurtzite phase. A barrier is its top over the starting state, so it leaves out the larger climb from any lower structure on the way. On a free path the rows of atoms needn't reverse in step, so its barrier depends on the cell's size. The main method is r²SCAN+rVV10. The other methods have only the saddle that is highest in the main one. Barriers have no measured values. The nearest checks against measurements follow, for r²SCAN+rVV10. The steepest slope of a uniform reversal's energy against its polarisation, in stress-free cells, against alloy films' coercive fields: 4.0 times as large on 9 values (mark 50%). This missed our marks. In clamped AlScN it's 6 times. Films switch by nuclei and moving walls. That slope's relative changes, against those of coercive fields: the changes are 39% off; 12 of 14 go the right way. This met our marks."], "members": [{"member": "n = 0 (Al48N48)", "r²SCAN+rVV10": 106.1, "r²SCAN": 101.7, "PBEsol": 104.1, "LDA": 108.2, "HSE06": 102.7}, {"member": "n = 4 (Al40Mg4Ti4N48)", "r²SCAN+rVV10": 88.0, "r²SCAN": 83.8, "PBEsol": 86.3, "LDA": 90.1, "HSE06": 84.0}, {"member": "n = 8 (Al32Mg8Ti8N48)", "r²SCAN+rVV10": 79.6, "r²SCAN": 76.4, "PBEsol": 77.5, "LDA": 80.8, "HSE06": 76.6}], "agreement": {"margin": 2.0, "all methods": {"on_each_member's_sign": {"agree": 3, "disagree": 0}, "on_each_pair's_order": {"agree": 3, "disagree": 0}}, "r²SCAN against r²SCAN+rVV10": {"on_each_member's_sign": {"agree": 3, "disagree": 0}, "on_each_pair's_order": {"agree": 3, "disagree": 0}, "mean_difference": -3.93, "mean_absolute_difference_as_percent_of_the_mean_size": 4.3, "mean_absolute_difference_in_changes_between_members_as_percent_of_their_mean_size": 4.5}, "PBEsol against r²SCAN+rVV10": {"on_each_member's_sign": {"agree": 3, "disagree": 0}, "on_each_pair's_order": {"agree": 3, "disagree": 0}, "mean_difference": -1.93, "mean_absolute_difference_as_percent_of_the_mean_size": 2.1, "mean_absolute_difference_in_changes_between_members_as_percent_of_their_mean_size": 1.5}, "LDA against r²SCAN+rVV10": {"on_each_member's_sign": {"agree": 3, "disagree": 0}, "on_each_pair's_order": {"agree": 3, "disagree": 0}, "mean_difference": 1.8, "mean_absolute_difference_as_percent_of_the_mean_size": 2.0, "mean_absolute_difference_in_changes_between_members_as_percent_of_their_mean_size": 3.4}, "HSE06 against r²SCAN+rVV10": {"on_each_member's_sign": {"agree": 3, "disagree": 0}, "on_each_pair's_order": {"agree": 3, "disagree": 0}, "mean_difference": -3.47, "mean_absolute_difference_as_percent_of_the_mean_size": 3.8, "mean_absolute_difference_in_changes_between_members_as_percent_of_their_mean_size": 3.8}}}, {"quantity": "the polarisation that reverses by the layered hexagonal structure, in μC/cm²", "methods_and_checks": ["DFT, from structures that the learned potential PET-MAD proposed. Each semilocal functional has its own relaxations, and any other method is a single point on those of r²SCAN+rVV10. A film is a bulk cell, strained from its own composition's stress-free wurtzite phase. The nearest checks against measurements follow, for r²SCAN+rVV10. The polarisation, against the remanent one of AlScN, AlBN, AlYN, AlGdN, GaScN and ZnMgO films: 7% off on 15 values (mark 10%); the changes are 37% off; 6 of 6 go the right way. This met our marks."], "members": [{"member": "n = 0 (Al48N48)", "r²SCAN+rVV10": 144.7, "r²SCAN": 144.4, "PBEsol": 143.8, "LDA": 146.3}, {"member": "n = 4 (Al40Mg4Ti4N48)", "r²SCAN+rVV10": 139.4, "r²SCAN": 139.1, "PBEsol": 138.5, "LDA": 140.7}, {"member": "n = 8 (Al32Mg8Ti8N48)", "r²SCAN+rVV10": 135.1, "r²SCAN": 134.8, "PBEsol": 134.2, "LDA": 136.2}], "agreement": {"margin": 0.3, "all methods": {"on_each_member's_sign": {"agree": 3, "disagree": 0}, "on_each_pair's_order": {"agree": 3, "disagree": 0}}, "r²SCAN against r²SCAN+rVV10": {"on_each_member's_sign": {"agree": 3, "disagree": 0}, "on_each_pair's_order": {"agree": 3, "disagree": 0}, "mean_difference": -0.3, "mean_absolute_difference_as_percent_of_the_mean_size": 0.2, "mean_absolute_difference_in_changes_between_members_as_percent_of_their_mean_size": 0.0}, "PBEsol against r²SCAN+rVV10": {"on_each_member's_sign": {"agree": 3, "disagree": 0}, "on_each_pair's_order": {"agree": 3, "disagree": 0}, "mean_difference": -0.9, "mean_absolute_difference_as_percent_of_the_mean_size": 0.6, "mean_absolute_difference_in_changes_between_members_as_percent_of_their_mean_size": 0.0}, "LDA against r²SCAN+rVV10": {"on_each_member's_sign": {"agree": 3, "disagree": 0}, "on_each_pair's_order": {"agree": 3, "disagree": 0}, "mean_difference": 1.33, "mean_absolute_difference_as_percent_of_the_mean_size": 1.0, "mean_absolute_difference_in_changes_between_members_as_percent_of_their_mean_size": 5.2}}}]}